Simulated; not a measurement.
{"title": "Condensation, on β-Si₃N₄(0001) with 6.0 NH₂ and 6.0 NH per nm²: first AlMe₃ monomer binds at N–H and loses Me as CH₄; then NH₃ replaces the grafted group's Me with NH₂, releasing CH₄ (twice); and in this step the grafted group loses NH₂ as NH₃ to another N–H", "sort": "condensation", "process": "Steps of this sort occur in a film's cross-linking during atomic layer deposition. These molecules and this surface are one of many combinations that were calculated for comparison, and need not be a working process.", "equation": "N–H* + N–Al(NH₂)₂* → (N)₂Al(NH₂)* + NH₃", "notation": "A star marks what is bound to the surface. The atoms before a grafted atom count the surface's hydrogens that its ligands have taken, and it may be bonded to more. Me is methyl.", "surface": "β-Si₃N₄(0001) with 6.0 NH₂ and 6.0 NH per nm², carrying the product of N–H* + AlMe₃ → N–AlMe₂* + CH₄, and then of N–AlMe₂* + NH₃ → N–AlMe(NH₂)* + CH₄, and then of N–AlMe(NH₂)* + NH₃ → N–Al(NH₂)₂* + CH₄. Its Al atom is bonded to one N and two NH₂ of the face's own", "molecules": ["AlMe₃, trimethylaluminium (TMA)", "NH₃, ammonia"], "series": [{"series": "on several surfaces: first AlMe₃ monomer binds at X–H and loses Me as CH₄; then NH₃ replaces the grafted group's Me with NH₂, releasing CH₄ (twice); and in this step the grafted group loses NH₂ as NH₃ to another X–H", "what_changes": "the surface", "here": "β-Si₃N₄(0001) with 6.0 NH₂ and 6.0 NH per nm²"}, {"series": "on β-Si₃N₄(0001) with 6.0 NH₂ and 6.0 NH per nm²: first MMe₃ binds at N–H and loses Me as CH₄; then NH₃ replaces the grafted group's Me with NH₂, releasing CH₄ (twice); and in this step the grafted group loses NH₂ as NH₃ to another N–H", "what_changes": "the central atom M", "here": "Al"}], "method": {"slab": "The slab was cut from the bulk crystal, with five atomic planes. Its lowest layers are held at the bulk's places, and their cut bonds are capped with H. Its top was annealed with the learned potential PET-MAD-S 1.6, and r²SCAN+rVV10 then chose among several forms. The cell has r²SCAN+rVV10's own lattice constants. The crystal's own narrow channels run straight through the slab, to its held back. For this record DFT relaxed all but the 60 held atoms of the slab's 165 (AlSi₄₅N₇₁H₄₈), in a periodic cell of 13.16 by 13.16 Å at 120° (1.50 nm²) that is 25 Å high. Any DFT that went into making the slab beforehand, as for its lattice constants, was done in our DFT code, another plane-wave PAW code.", "dft": "Plane-wave PAW DFT in VASP 6.6.1, with a cutoff of 500 eV, the Γ point alone, Gaussian smearing of 0.01 eV and a dipole correction. Each gas is one molecule in a box, at the same cutoff. The PAW datasets are VASP's Al, H_GW, N_GW_new and Si, whose projectors are applied in real space on slabs. Structures were converged on r²SCAN+rVV10's own forces, to 0.03 eV/Å unless a doubt says otherwise, by our optimiser, in which a learned potential only chooses the next point. Each energy is then a single point from a fresh start, with its total moment held at a whole number. Where a closed shell on a slab had orbitals that polarise easily, or a narrow gap, a start with opposed moments was tried too, and a triplet if that won, if the gap was narrow or, in r²SCAN+rVV10, if one atom had filled and empty levels close together. A molecule with a small gap was tried at other total moments. Other methods began from r²SCAN+rVV10's moments, and on a slab kept an open shell's total. The lowest state is given, and that search can miss a lower one. The values in HSE06-D3(BJ), rev-vdW-DF2 and RPBE are such single points on r²SCAN+rVV10's structures, and not those methods' own minima or saddles. RPBE has no dispersion term, so can put a state that dispersion binds, as it does a large adsorbed molecule, far too high. The values on a finer k-mesh are single points on the same structures. Short launches in RPBE start each run, seed its spins, and print the charges of r²SCAN+rVV10's orbitals, which they then hold still. Their energies and forces, of which VASP can warn, aren't used.", "search": "Paths were searched with the potential PET-MAD (PET-MAD-S 1.6, learned from r²SCAN without spin), with D3(BJ) added. From 12 choices of reacting atoms it relaxed 203 poses with the bonds half made, tried to climb from 32 of them to saddles, and drove the bonds from 20 other starts, and found 39 paths, repeats included. The choices were of these sorts: at an NH₂ bonded to one Al and one Si, with that group's own hydrogen; at an NH₂ bonded to one Si, with that group's own hydrogen; at an NH bonded to two Si, with that group's own hydrogen; at an NH₂ bonded to one Al and one Si, with the proton of a neighbour, an NH bonded to two Si; at an NH bonded to two Si, with the proton of a neighbour, an NH₂ bonded to one Si. A second learned potential made 174 further searches for saddles. 8 of the lowest paths were then tried in DFT. The record gives one that runs downhill from the gas if there is one, and otherwise the lowest, preferring those without side reactions. Each saddle has a negative curvature in DFT, and was followed down on both sides. A lower path, or another reaction altogether, may exist.", "zero_point_terms": "They are harmonic, from the vibrations of 19 atoms at and around the reacting bonds, with all the others held. Each is for r²SCAN+rVV10's own states, and needn't suit a method whose value is between others. DFT's are from central differences of 0.03 Å, which soften the turning of an X–H, so that a free H₂'s or HF's reads up to about 200i cm⁻¹. "}, "known_errors": ["This sort of step hasn't been checked against measurements. Where 17 of our saddles' energies from the gas were set against experiments, mostly for small molecules on silicon and metals, r²SCAN+rVV10 was off by 0.38 eV on average (70% of their mean size), and too low in 16. On the same structures the error was 0.30 eV (55%) in rev-vdW-DF2, 0.28 eV (51%) in RPBE. These checks, and any counts of repeated searches, are from calculations in our DFT code, another code. On our DFT code's structures for 81 cases, VASP's barriers and energies differed from that code's by a mean 0.016 eV in r²SCAN+rVV10 (1.4% of their mean size), by 0.009 eV or less in HSE06-D3(BJ) and RPBE (under 1%), and by 0.031 eV in rev-vdW-DF2 (3%). In the 38 quickest of 64 cases that were repeated whole, r²SCAN+rVV10's values differed by a median 0.013 eV (1%). But three of those searches ended with another path or site, and had values up to fourfold, or 1.5 eV, apart.", "In 97 random steps of this kind, searched with one potential, a second search with twice the tries found a path more than 0.1 eV lower, or one with no barrier, in 16, where barriers averaged 0.9 eV. Three slower ones hadn't ended, and neither search can find a mechanism that wasn't among its routes.", "In our DFT code, a finer k-mesh moved barriers and reaction energies by under 0.01 eV on average (under 1%), and by 0.17 eV at most.", "Energies are electronic ones, extrapolated to no smearing, with no zero-point, thermal or entropy terms and no spin–orbit coupling. They hold for this slab and coverage, and the slab's size wasn't varied for this case."], "doubts": ["Some of these results are doubtful; see the notes after them."], "reacting_bonds": {"site_and_mechanism": "at an NH₂ bonded to one Al and one Si, with the proton of a neighbour, an NH bonded to two Si", "bonds_to_form": ["H127–N158"], "bonds_to_break": ["N104–H127"], "pairs_that_the_search_drew_together": ["H139–N104"], "bonds_free_to_break_or_stay": ["Al157–N158", "N133–H139"]}, "outcome": "One saddle was found on the path. The path's largest rise is from the surface before the step to the products apart.", "values": [{"quantity": "barrier", "definition": "The energy of the saddle less that of the surface before the step. The path itself starts 0.11 eV above the latter, and no barrier between those two was calculated.", "eV": {"r²SCAN+rVV10": 0.59, "HSE06-D3(BJ)": 0.56, "rev-vdW-DF2": 0.52, "RPBE": 0.65, "r²SCAN+rVV10 on a finer k-mesh": 0.59}, "agreement": "The slab's 3 methods with dispersion span 0.07 eV, or 12% of r²SCAN+rVV10's value.", "zero_point_term_to_add_eV": {"r²SCAN+rVV10": -0.09}}, {"quantity": "reverse barrier", "definition": "The energy of the saddle less that of the path's end.", "eV": {"r²SCAN+rVV10": 0.07, "HSE06-D3(BJ)": 0.11, "rev-vdW-DF2": 0.07, "RPBE": 0.06, "r²SCAN+rVV10 on a finer k-mesh": 0.07}, "agreement": "The slab's 3 methods with dispersion span 0.04 eV.", "zero_point_term_to_add_eV": {"r²SCAN+rVV10": -0.12}}, {"quantity": "largest rise", "definition": "Each method's own largest rise from one state to a later one, between the reactants and the products, among the states that it calculated. In r²SCAN+rVV10 it's from the surface before the step to the products apart.", "eV": {"r²SCAN+rVV10": 1.32, "HSE06-D3(BJ)": 1.27, "rev-vdW-DF2": 1.13, "RPBE": 0.65, "r²SCAN+rVV10 on a finer k-mesh": 1.32}, "agreement": "The slab's 3 methods with dispersion span 0.19 eV, or 14% of r²SCAN+rVV10's value.", "zero_point_term_to_add_eV": {"r²SCAN+rVV10": -0.12}}, {"quantity": "reaction energy", "definition": "The energy of the products apart less that of the surface before the step. It's negative where the step releases energy. The surface after was relaxed from this path's end, and may not be in its lowest form.", "eV": {"r²SCAN+rVV10": 1.32, "HSE06-D3(BJ)": 1.27, "rev-vdW-DF2": 1.13, "RPBE": 0.51, "r²SCAN+rVV10 on a finer k-mesh": 1.32}, "agreement": "The slab's 3 methods with dispersion agree on the sign, and span 0.19 eV, or 14% of r²SCAN+rVV10's value. RPBE, without dispersion, has the same sign as r²SCAN+rVV10.", "zero_point_term_to_add_eV": {"r²SCAN+rVV10": -0.12}}, {"quantity": "reaction energy to the lowest product found", "definition": "The same equation's energy, to the lowest product of a separate search over sites and conformers, which a learned potential proposed and DFT relaxed. No path to that product was calculated. This case's series take this value. Its route or site, before it relaxed: at an NH₂ bonded to one Al and one Si, with that group's own hydrogen. In it N150 is bonded to H153, Si93 and Al157; Al157 is bonded to N158, N150, N101, N142 and Si89.", "eV": {"r²SCAN+rVV10": 0.38, "HSE06-D3(BJ)": 0.31, "rev-vdW-DF2": 0.29, "RPBE": -0.4, "r²SCAN+rVV10 on a finer k-mesh": 0.38}, "agreement": "The slab's 3 methods with dispersion agree on the sign, and span 0.09 eV, or 24% of r²SCAN+rVV10's value. RPBE, without dispersion, has the opposite sign to r²SCAN+rVV10."}, {"quantity": "reaction energy before anything leaves", "definition": "The energy of the path's end less that of the surface before the step.", "eV": {"r²SCAN+rVV10": 0.52, "HSE06-D3(BJ)": 0.45, "rev-vdW-DF2": 0.45, "RPBE": 0.59, "r²SCAN+rVV10 on a finer k-mesh": 0.52}, "agreement": "The slab's 3 methods with dispersion agree on the sign, and span 0.07 eV, or 13% of r²SCAN+rVV10's value. RPBE, without dispersion, has the same sign as r²SCAN+rVV10.", "zero_point_term_to_add_eV": {"r²SCAN+rVV10": 0.02}}, {"quantity": "desorption energy of what leaves", "definition": "The energy of the products apart less that of the path's end. It includes the surface's relaxation afterwards, and no barrier to it was searched for.", "eV": {"r²SCAN+rVV10": 0.8, "HSE06-D3(BJ)": 0.81, "rev-vdW-DF2": 0.68, "RPBE": -0.08, "r²SCAN+rVV10 on a finer k-mesh": 0.81}, "agreement": "The slab's 3 methods with dispersion agree on the sign, and span 0.13 eV, or 16% of r²SCAN+rVV10's value. RPBE, without dispersion, has the opposite sign to r²SCAN+rVV10.", "zero_point_term_to_add_eV": {"r²SCAN+rVV10": -0.14}}], "rate_constants": {"about": "log₁₀ of rates in s⁻¹ over one saddle at one site, by harmonic transition-state theory. Each takes its method's energies, and r²SCAN+rVV10's quantum vibrations of the atoms that the zero-point terms cover, with those under 50 cm⁻¹ raised to that. The spread is that of the methods with dispersion. It isn't the whole error, since tunnelling, other paths, anharmonic motion and the other atoms' entropy are left out. None is given where a barrier is too low for the theory, or from a molecule that the method binds by under 3kT. They haven't been checked against measurements, and aren't rates of growth or etching.", "tables": [{"of": "From the surface before the step over the saddle. The products lie above this saddle, so the whole step can be far slower.", "rates": [{"celsius": 100, "log10_per_second": {"r²SCAN+rVV10": 6.1, "HSE06-D3(BJ)": 6.4, "rev-vdW-DF2": 7.1, "RPBE": 5.3}, "spread_in_decades": 1.0}, {"celsius": 200, "log10_per_second": {"r²SCAN+rVV10": 7.5, "HSE06-D3(BJ)": 7.8, "rev-vdW-DF2": 8.3, "RPBE": 6.9}, "spread_in_decades": 0.8}, {"celsius": 300, "log10_per_second": {"r²SCAN+rVV10": 8.5, "HSE06-D3(BJ)": 8.7, "rev-vdW-DF2": 9.1, "RPBE": 8.0}, "spread_in_decades": 0.6}, {"celsius": 400, "log10_per_second": {"r²SCAN+rVV10": 9.2, "HSE06-D3(BJ)": 9.4, "rev-vdW-DF2": 9.7, "RPBE": 8.7}, "spread_in_decades": 0.5}]}]}, "notes": ["HSE06-D3(BJ)'s exact exchange is on VASP's coarser grid (PRECFOCK = Fast). "], "states": {"about": "All of these are r²SCAN+rVV10's, unless a key names another method. An atom's number is its place in the cell, and a bonded neighbour is any atom within about 1.3 times the sum of the covalent radii, which at a saddle can be a mere contact. Energies count from the surface before the step, with any arriving gas far away. An imaginary wavenumber is from DFT's curvature along a direction that the optimiser's model gave, so its size is roughly a lower limit. Stiff vibrations are the harmonic ones above 1300 cm⁻¹, of the atoms around the reacting bonds alone. A slab's gap and edges are those of the whole thin slab at its k-points, surface states and underside included, so they aren't the material's own. Where a molecule has no bound empty level, its LUMO is a state of its box. The dipole is the whole cell's, and is positive where its positive end is on top. Bader's charges are from VASP's smooth valence density, in basins that critic2 found, and in tests lay up to 0.23 e from those of our DFT code (about 6% of Si's, and 10% of H's). ", "in_order": [{"state": "the surface before the step", "is": "a minimum", "energy_eV": 0.0, "lengths_Å": {"H127–N158": 2.3, "N104–H127": 1.02, "H139–N104": 2.23, "Al157–N158": 1.86, "N133–H139": 1.02}, "bonded_neighbours_Å": {"N104": "H127 1.02, Si68 1.72, Si91 1.72", "H127": "N104 1.02", "N133": "H139 1.02, H136 1.02, Si86 1.78, Al157 2.22", "H139": "N133 1.02", "Al157": "N162 1.85, N158 1.86, N101 1.87, N133 2.22, N150 2.23", "N158": "H160 1.02, H161 1.02, Al157 1.86"}, "bader_charges_e": {"N104": -2.0, "H127": 0.44, "N133": -1.7, "H139": 0.46, "Al157": 2.44, "N158": -1.52}, "gap_eV": {"r²SCAN+rVV10": 3.64, "HSE06-D3(BJ)": 4.17}, "band_edges_from_the_vacuum_eV": {"r²SCAN+rVV10": {"highest_filled": -4.43, "lowest_empty": -0.8}, "HSE06-D3(BJ)": {"highest_filled": -5.02, "lowest_empty": -0.85}}, "dipole_e_Å": 0.59}, {"state": "the path's start", "is": "a minimum", "energy_eV": 0.11, "lengths_Å": {"H127–N158": 2.24, "N104–H127": 1.02, "H139–N104": 2.29, "Al157–N158": 1.87, "N133–H139": 1.02}}, {"state": "the saddle", "is": "a saddle", "energy_eV": 0.59, "lengths_Å": {"H127–N158": 1.25, "N104–H127": 1.38, "H139–N104": 2.16, "Al157–N158": 1.88, "N133–H139": 1.02}, "angles_deg": {"N104–H127–N158": 172, "Al157–N158–H127": 112}, "imaginary_wavenumber_per_cm": 882, "bonded_neighbours_Å": {"N104": "Si91 1.68, Si68 1.69", "H127": "N158 1.25", "N133": "H136 1.02, H139 1.02, Si86 1.78, Al157 2.19", "H139": "N133 1.02", "Al157": "N162 1.83, N101 1.84, N158 1.88, N133 2.19, N150 2.23", "N158": "H160 1.01, H161 1.02, H127 1.25, Al157 1.88"}, "bader_charges_e": {"N104": -2.16, "H127": 0.51, "N133": -1.69, "H139": 0.48, "Al157": 2.44, "N158": -1.52}, "gap_eV": {"r²SCAN+rVV10": 3.39, "HSE06-D3(BJ)": 3.91}, "dipole_e_Å": 0.9}, {"state": "the path's end", "is": "a minimum", "energy_eV": 0.52, "lengths_Å": {"H127–N158": 1.07, "N104–H127": 1.77, "H139–N104": 1.91, "Al157–N158": 1.89, "N133–H139": 1.04}, "bonded_neighbours_Å": {"N104": "Si91 1.67, Si68 1.68", "H127": "N158 1.07", "N133": "H136 1.02, H139 1.04, Si86 1.78, Al157 2.13", "H139": "N133 1.04", "Al157": "N162 1.82, N101 1.83, N158 1.89, N133 2.13, N150 2.28", "N158": "H161 1.02, H160 1.03, H127 1.07, Al157 1.89"}, "bader_charges_e": {"N104": -2.21, "H127": 0.52, "N133": -1.74, "H139": 0.51, "Al157": 2.44, "N158": -1.52}, "gap_eV": {"r²SCAN+rVV10": 3.33, "HSE06-D3(BJ)": 3.78}, "dipole_e_Å": 0.94}, {"state": "the surface after the step", "is": "a minimum", "lengths_Å": {"H139–N104": 1.02, "N133–H139": 1.92}, "stiff_vibrations_per_cm": [1541, 1578, 3315, 3400, 3491, 3518, 3541, 3628], "bonded_neighbours_Å": {"N104": "H139 1.02, Si91 1.70, Si68 1.71", "N133": "H136 1.01, Si86 1.74, Al157 1.87", "H139": "N104 1.02", "Al157": "N162 1.80, N101 1.83, N133 1.87, N150 2.21"}, "bader_charges_e": {"N104": -2.05, "N133": -1.94, "H139": 0.48, "Al157": 2.41}, "gap_eV": {"r²SCAN+rVV10": 3.43, "HSE06-D3(BJ)": 3.94}, "band_edges_from_the_vacuum_eV": {"r²SCAN+rVV10": {"highest_filled": -4.17, "lowest_empty": -0.74}, "HSE06-D3(BJ)": {"highest_filled": -4.76, "lowest_empty": -0.81}}, "dipole_e_Å": 0.8}, {"state": "the leaving gas", "is": "a molecule of NH₃", "lengths_Å": {"H127–N158": 1.01}, "stiff_vibrations_per_cm": [1662, 1666, 3449, 3569, 3574], "bonded_neighbours_Å": {"H127": "N158 1.01", "N158": "H160 1.01, H161 1.01, H127 1.01"}, "bader_charges_e": {"H127": 0.41, "N158": -1.23}, "homo_lumo_gap_eV": {"r²SCAN+rVV10": 6.21, "HSE06-D3(BJ)": 6.76}}]}, "structures": {"about": "Positions in Å of the reacting groups and the atoms that hold them, with the vacuum along +z. The slab is periodic in its plane, so two bonded atoms may be printed a cell apart. The minima and saddles are r²SCAN+rVV10's.", "the path's start": "Si68 2.68 7.40 11.55; Si86 1.58 9.84 12.98; Si91 1.16 5.17 13.02; N101 4.57 10.05 12.99; N104 2.18 6.54 12.95; H127 2.88 6.63 13.69; N133 2.22 9.06 14.42; H136 2.02 9.63 15.24; H139 1.84 8.12 14.57; N150 6.65 8.96 14.45; Al157 4.49 9.13 14.61; N158 4.28 7.39 15.28; H160 5.11 7.02 15.72; H161 3.57 7.39 16.01; N162 4.44 10.23 16.11", "the saddle": "Si68 2.66 7.37 11.59; Si86 1.57 9.86 12.95; Si91 1.21 5.25 13.04; N101 4.52 10.04 12.95; N104 2.26 6.56 13.01; H127 3.26 6.84 13.92; N133 2.18 9.08 14.43; H136 1.78 9.58 15.23; H139 1.86 8.11 14.45; N150 6.59 9.03 14.45; Al157 4.37 9.12 14.53; N158 4.14 7.26 14.69; H160 4.99 6.73 14.52; H161 3.86 7.07 15.65; N162 4.39 9.97 16.16", "the path's end": "Si68 2.66 7.35 11.61; Si86 1.59 9.85 12.96; Si91 1.19 5.25 13.03; N101 4.54 10.06 12.94; N104 2.23 6.55 13.02; H127 3.58 6.87 14.12; N133 2.23 9.01 14.39; H136 1.76 9.34 15.22; H139 2.01 8.00 14.23; N150 6.63 9.12 14.46; Al157 4.35 9.18 14.54; N158 4.37 7.30 14.69; H160 5.24 6.89 14.32; H161 4.27 7.03 15.67; N162 4.37 9.94 16.20"}, "notes_on_the_results": {"doubts": ["This path's product lies 0.9 eV above the lowest that was found in r²SCAN+rVV10, so the rise to it is this path's alone, and the step's may be far lower."]}, "run_times": ["search for the lowest product with the learned potential PET-MAD and D3(BJ), 4 runs (165 to 172 atoms): 489 to 893 s each on 16 vCPUs (AMD EPYC, Intel Xeon).", "first guesses at the step's saddles with the learned potential PET-MAD and D3(BJ), 4 runs (165 to 172 atoms): 481 to 975 s each on 16 vCPUs (AMD EPYC, Intel Xeon).", "relaxations with a learned potential, and not DFT, 4 runs (161 to 167 atoms): 21 to 61 s each on one shared H100.", "checks of the proposed structures with the learned potential PET-MAD and D3(BJ), 5 runs (165 to 172 atoms): 53 to 217 s each on 8 vCPUs (AMD EPYC, Intel Xeon).", "r²SCAN+rVV10 relaxation in VASP, with the learned potential PET-MAD choosing the steps (159 atoms): 1,488 s on 16 vCPUs (AMD EPYC).", "r²SCAN+rVV10 single point in VASP, after a rough start in RPBE, 27 runs (159 to 167 atoms): 253 to 573 s each on 32 vCPUs (AMD EPYC, Intel Xeon).", "r²SCAN+rVV10 relaxation of a molecule in VASP, with the learned potential PET-MAD choosing the steps, 3 runs (4 to 13 atoms): 81 to 1,055 s each on 8 vCPUs (AMD EPYC, Intel Xeon).", "r²SCAN+rVV10 single point of a molecule in VASP, after a rough start in RPBE, 4 runs (4 to 13 atoms): 38 to 161 s each on 8 vCPUs (AMD EPYC, Intel Xeon).", "r²SCAN+rVV10 relaxation in VASP, with the learned potential PET-MAD choosing the steps, 18 runs (161 to 167 atoms): 333 to 980 s each on 32 vCPUs (AMD EPYC, Intel Xeon).", "search for the step's paths with the learned potential PET-MAD and D3(BJ) (165 atoms): 5,087 s on 16 vCPUs (Intel Xeon).", "searches for saddles and their ends with a learned potential, and not DFT, 3 runs (165 atoms): 30 to 211 s each on one shared H100.", "turning groups about their bonds, with no energies: 4 s on 4 vCPUs (Intel Xeon).", "r²SCAN+rVV10 search for saddles and their ends in VASP, with the learned potential PET-MAD choosing the steps (165 atoms): 6,593 s on 32 vCPUs (AMD EPYC).", "rev-vdW-DF2 single point in VASP, after a rough start in RPBE, 5 runs (161 to 165 atoms): 195 to 367 s each on 16 vCPUs (AMD EPYC, Intel Xeon).", "RPBE single point in VASP, after a rough start in RPBE, 5 runs (161 to 165 atoms): 169 to 335 s each on 16 vCPUs (AMD EPYC, Intel Xeon).", "HSE06-D3(BJ) single point in VASP, after a rough start in RPBE, 5 runs (161 to 165 atoms): 733 to 1,083 s each on 32 vCPUs (AMD EPYC, Intel Xeon).", "rev-vdW-DF2 single point of a molecule in VASP, after a rough start in RPBE (4 atoms): 33 s on 8 vCPUs (AMD EPYC).", "RPBE single point of a molecule in VASP, after a rough start in RPBE (4 atoms): 16 s on 8 vCPUs (Intel Xeon).", "HSE06-D3(BJ) single point of a molecule in VASP, after a rough start in RPBE (4 atoms): 25 s on 8 vCPUs (Intel Xeon).", "r²SCAN+rVV10 force constants by finite differences in VASP, 4 runs (161 to 165 atoms): 5,887 to 17,960 s each on 32 vCPUs (AMD EPYC).", "r²SCAN+rVV10 force constants by finite differences in VASP (4 atoms): 505 s on 8 vCPUs (Intel Xeon)."]}